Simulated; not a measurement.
{"formula": "SrVO3", "space_group": "I4/mcm", "property": "altermagnetism and spin splitting", "method": {"name": "r²SCAN+U (U = 1 eV on V)", "program": "dft", "known_error": "Its classing of a given order agreed with a second analysis for all 137 antiferromagnets in our tests, so it is as sure as the calculated order and structure."}, "notes": ["The remaining notes are on the crystal's structure and ground state.", "r²SCAN+U can choose the wrong magnetic order, or give one to a crystal that really has none.", "A U can give moments to a compound with one d electron that really has none, as it does the metal SrVO₃, and VO₂, whose ions really pair.", "With a U, an order of the d orbitals can distort a crystal far more than it really does."], "structure": {"cell": {"a": 5.403, "c": 7.871}, "sites": [["Sr", "4a", 0, 0, 0.25], ["V", "4d", 0, 0.5, 0], ["O", "4b", 0, 0.5, 0.25], ["O", "8h", 0.2416, 0.7416, 0]], "relaxed_in": "r²SCAN+U (U = 1 eV on V)", "starting_structure": "a calculated one from the Open Quantum Materials Database"}, "values": {"is_altermagnet": false, "largest_spin_moment_within_a_sphere_μB": 0.74}, "ground_state": {"method": "r²SCAN+U", "program": "dft", "energy_above_hull_meV_per_atom": 0, "magnetic_order": "antiferromagnetic"}, "notes_on_the_results": {"notes": ["In the calculated order, spins are parallel out to 3.82 Å, and opposed in all of the V–V pairs at 3.94 Å and in none at 5.40 Å. The real crystal's pattern can be another.", "It isn't an altermagnet, since a translation takes one spin's atoms to the other's, which makes the two spins' bands the same at every k-point. None of the orders that were searched is one.", "The remaining notes are on the crystal's structure and ground state.", "The crystal's relaxation began in space group C2/m with 10 atoms in the primitive cell, and ended within 0.03 Å of the higher symmetry of space group I4/mcm."]}}